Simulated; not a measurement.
{"formula": "Rh2P", "space_group": "Fm-3m", "property": "phonon-limited electrical resistivity", "method": {"name": "Harmonic phonons and their coupling to the electrons by linear response in r²SCAN, without spin–orbit coupling, and then the Boltzmann equation, whose result our own script scales to the converged plasma energy", "program": "dft", "known_error": "In our tests it gave 0.35 to 1.6 times the measured resistivities of 37 compounds, and typically 0.85 times."}, "notes": ["The mesh of phonons stands for a supercell 12 Å wide. The electrons' smearing of 0.4 eV, with which the phonons were calculated, can hide a weak charge-density wave. For the sums over the Fermi surface, the phonons and their coupling were interpolated onto a much denser mesh.", "The wire is a square one along an edge of the cubic cell, whose walls scatter every electron diffusely. Wires in other directions may differ: in our two tests on cubic metals, they gave up to 7% more in NiAl, and about twice as much in ReO₃.", "In our tests on 20 superconductors, λ in r²SCAN was typically 1.5 times the value inferred from experiment."], "caution": "Some of these results are doubtful; see the notes after them.", "values": {"resistivity_300K_microohm_cm": 3.9, "resistivity_rise_300K_percent_per_K": 0.38, "resistivity_77K_microohm_cm": 0.51, "resistivity_of_8nm_wire_along_best_of_three_axes_300K_microohm_cm": 16, "current_weighted_mean_free_path_300K_nm": 25, "drude_lifetime_300K_fs": 27, "electronic_thermal_conductivity_by_wiedemann_franz_300K_W_per_m_K": 190, "plasma_energy_eV": 6.9, "root_mean_square_fermi_speed_1e6_m_per_s": 0.91, "states_of_both_spins_at_fermi_level_per_eV_per_atom": 0.3, "electron_phonon_coupling_lambda": 0.18, "transport_electron_phonon_coupling": 0.17, "phonon_energy_below_which_half_of_the_transport_coupling_lies_meV": 20, "phonon_energy_below_which_half_of_the_resistivity_at_77K_lies_meV": 16}, "structure": {"cell": {"a": 5.507}, "sites": [["Rh", "8c", 0.25, 0.25, 0.25], ["P", "4a", 0, 0, 0]], "relaxed_in": "r²SCAN", "starting_structure": "a measured one from the Crystallography Open Database"}, "ground_state": {"method": "r²SCAN", "program": "dft", "energy_above_hull_meV_per_atom": 0, "magnetic_order": "none"}, "notes_on_the_results": {"notes": ["In μΩ cm, the resistivity is 1207 times the transport coupling, λ_tr, over the square of the plasma energy in eV, times 0.92 for how fully 300 K excites the phonons, and times 0.97 for the rest: the current favours the states that scatter least, and the bands change within kT of the Fermi level. The rise with temperature and the value at 77 K are by Ziman's formula, which at 77 K lay 10 to 80% above the full Boltzmann equation in our tests.", "The mean free path isn't scaled to the converged plasma energy, and its convergence with the mesh for the Fermi surface wasn't checked. With an eighth of the points on the mesh for the Fermi surface, the resistivity comes out within 1%, and the wire's differs by 4%. The full mesh's density of states is within 3% of the converged one. The phonons' own mesh wasn't refined. The phonons were calculated directly at none of the wavevectors that would double the primitive cell, so an instability there could be missed."]}, "run_times": {"this_property": ["r²SCAN single point (3 atoms, 6×6×6 k-mesh): 4 s on 4 vCPUs (AMD EPYC).", "r²SCAN relaxation, 2 runs (3 atoms, 4 steps): 6 s (1,024 k-points) and 7 s (17×17×17 k-mesh) on 4 vCPUs (AMD EPYC).", "r²SCAN DFPT electron–phonon coupling with its ground state, Boltzmann resistivity and Eliashberg equations (3 atoms, 9×9×9 k-mesh, 3×3×3 q-mesh, 26×26×26 fine k- and q-mesh): 5.3 min on 16 vCPUs (AMD EPYC).", "Together these used 86 vCPU-minutes."]}}